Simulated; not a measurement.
{"formula": "BaCaTaN3", "space_group": "Cmcm", "property": "Seebeck coefficient against doping and temperature", "of": {"carriers": "holes"}, "method": {"name": "Boltzmann equation at a constant relaxation time, on HSE06's bands with spin–orbit coupling, as our own script fitted them to its levels and r²SCAN's", "program": "The DFT code and BoltzTraP2 26.3.1", "known_error": "In our only tests with gaps over 1 eV in r²SCAN, on three oxides and TiCoSb, whose gaps reach 2.2 eV, it fell short of all 14 measured coefficients, typically by a third."}, "notes": ["BoltzTraP2 interpolated the bands from 438 k-points that symmetry leaves distinct, and misses further points near the edges by about 1 meV.", "Each mass is that of one parabolic band with as many holes and the same conductivity or Seebeck coefficient.", "The values without an axis are for grains of all orientations side by side.", "While one sign of carrier conducts, the coefficient depends on how the relaxation time changes with energy, and not on its length. The second set of values has scattering in proportion to the density of states, which in doped crystals missed measurements by more, nearly always falling short, and sometimes had the wrong sign.", "Doping only moves the Fermi level in the static crystal's bands, which is crude at 10²¹ per cm³. Phonon drag and polarons are left out, and whether the crystal can be so doped or so heated isn't calculated.", "The remaining notes are on the crystal's structure and ground state.", "The gap in r²SCAN is typically 20 to 30% too narrow, by our tests."], "caution": "Some of these results are doubtful; see the notes after them.", "values": {"net_doping_per_cm3": [1e+18, 1e+19, 1e+20, 1e+21], "seebeck_coefficient_microvolt_per_K": {"300 K": [634, 437, 252, 105], "600 K": [745, 547, 351, 168], "900 K": [795, 597, 399, 208]}, "seebeck_coefficient_with_scattering_by_density_of_states_microvolt_per_K": {"300 K": [533, 336, 156, 53], "600 K": [659, 462, 269, 116], "900 K": [734, 535, 340, 166]}, "seebeck_coefficient_by_axis_microvolt_per_K": {"a": {"300 K": [658, 462, 282, 136], "600 K": [781, 583, 386, 196], "900 K": [821, 623, 424, 227]}, "b": {"300 K": [586, 388, 199, 53], "600 K": [692, 494, 299, 135], "900 K": [764, 566, 369, 191]}, "c": {"300 K": [632, 435, 248, 94], "600 K": [732, 534, 337, 154], "900 K": [782, 584, 386, 195]}}, "conductivity_over_relaxation_time_1e18_per_ohm_m_s": {"300 K": [0.036, 0.36, 3.5, 31], "600 K": [0.031, 0.3, 3.0, 28], "900 K": [0.027, 0.27, 2.7, 25]}, "conductivity_over_relaxation_time_by_axis_1e18_per_ohm_m_s": {"a": {"300 K": [0.025, 0.25, 2.5, 30], "600 K": [0.028, 0.28, 2.9, 30], "900 K": [0.029, 0.29, 2.9, 29]}, "b": {"300 K": [0.0099, 0.098, 0.89, 4.4], "600 K": [0.0054, 0.054, 0.51, 3.6], "900 K": [0.0039, 0.039, 0.38, 3.2]}, "c": {"300 K": [0.072, 0.72, 7.2, 60], "600 K": [0.058, 0.58, 5.7, 50], "900 K": [0.048, 0.48, 4.7, 43]}}, "fermi_level_below_the_valence_band_top_eV": {"300 K": [-0.12, -0.05, 0.01, 0.11], "600 K": [-0.3, -0.19, -0.06, 0.08], "900 K": [-0.52, -0.34, -0.16, 0.04]}, "conductivity_mass_in_electron_masses": {"300 K": [0.79, 0.79, 0.8, 0.9], "600 K": [0.92, 0.92, 0.93, 1.0], "900 K": [1.1, 1.1, 1.1, 1.1]}, "seebeck_mass_in_electron_masses": {"300 K": [3.0, 3.0, 3.2, 3.8], "600 K": [3.5, 3.5, 3.5, 3.6], "900 K": [3.4, 3.5, 3.5, 3.4]}, "highest_power_factor_over_relaxation_time_1e10_W_per_m_K2_s": {"300 K": 36, "600 K": 78, "900 K": 110}, "doping_at_that_power_factor_per_cm3": {"300 K": 7e+20, "600 K": 1e+21, "900 K": 1e+21}, "seebeck_coefficient_at_that_power_factor_microvolt_per_K": {"300 K": 127, "600 K": 168, "900 K": 208}, "gap_of_these_bands_eV": 2.95}, "structure": {"cell": {"a": 6.022, "b": 11.388, "c": 5.809}, "sites": [["Ba", "4c", 0, 0.2468, 0.25], ["Ca", "4c", 0, 0.9299, 0.25], ["Ta", "4c", 0, 0.5544, 0.25], ["N", "4c", 0, 0.7222, 0.25], ["N", "8e", 0.2766, 0, 0]], "relaxed_in": "r²SCAN", "starting_structure": "a calculated one from the Alexandria database"}, "ground_state": {"method": "r²SCAN", "program": "dft", "energy_above_hull_meV_per_atom": 8, "magnetic_order": "none"}, "notes_on_the_results": {"notes": ["The bands are r²SCAN's, corrected by a fit to HSE06's own levels at 52 k-points. Near the edges the fit misses a point that is left out of it by about 8 meV, on average.", "The bands have a gap of 2.95 eV, against a gap of 2.34 eV in r²SCAN with spin–orbit coupling.", "Within 0.3 eV of their top, the valence bands have maxima at Γ (one valley), at a point near k = (0.35, 0.99, 0) (2 valleys), at a point near k = (0, 1, 0.38) (2 valleys, 0.07 eV lower), at the zone-boundary point k = (0, 0, 0.5) (one valley, 0.14 eV lower) and further off at other points. Here k is in the reciprocal axes of the conventional cell. Valleys with a barrier of under 15 meV between them count as one.", "The highest power factor is sought among the dopings of 10¹⁷ to 10²¹ per cm³ that give the coefficient the carriers' own sign, and leave the Fermi level within 0.5 eV of the gap. At 600 and 900 K it is still rising at one of those limits."]}, "run_times": {"this_property": ["r²SCAN+SOC single point with band energies, 8 runs (12 atoms, 48 k-points): from 6 s (bands at 4 k-points) to 25 s (bands at 86 k-points) on 16 vCPUs, summing to 1.9 min.", "Gaussian-process model of a hybrid's correction to the bands, 4 runs: 1 to 2 s each on 4 vCPUs (AMD EPYC), summing to 7 s.", "HSE06+SOC single point with band energies, 3 runs (12 atoms, 3×3×3 k-mesh, light settings): from 54 s (bands at 18 k-points) to 1.8 min (bands at 13 k-points) on 16 vCPUs, summing to 3.8 min.", "BoltzTraP2, band interpolation and Boltzmann transport (12 atoms, 11 bands, 438 irreducible k-points): 7 s on 4 vCPUs (AMD EPYC).", "BoltzTraP2, band interpolation and search for valleys (12 atoms, 11 bands, 438 irreducible k-points): 4 s on 4 vCPUs (AMD EPYC).", "Together these used 93 vCPU-minutes."]}}